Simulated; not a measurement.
{"formula": "MgCoCl4", "space_group": "P2/m", "property": "magnetic ground state among collinear orders", "method": {"name": "r²SCAN+U+rVV10 (U = 2.3 eV on Co)", "program": "dft", "known_error": "On oxides and halides with a U in our tests, it told rightly whether a magnet has a net moment or is an antiferromagnet in 158 of 184, missed measured ordered moments by 0.3 μB on average, and gave an order to 10 of 11 that really have none. Its competing phases and elements may have used any of our builds. Put on one zero, their energies agreed within 0.13 meV per atom in nine of ten, but about one magnetic run in fifty ended in another state."}, "notes": ["The moments are spins alone, and a site's is that within a sphere whose radius is about 0.4 of its atom's shortest bond.", "A label such as Cl1 counts that element's sites, in the structure's order.", "In our tests on five chlorides and bromides, the gap in r²SCAN with a U was up to 1.5 eV too narrow."], "caution": "Some of these results are doubtful; see the notes after them.", "structure": {"cell": {"a": 6.207, "b": 3.588, "c": 5.776, "beta": 89.94}, "sites": [["Mg", "1a", 0, 0, 0], ["Co", "1e", 0.5, 0.5, 0], ["Cl", "2m", 0.3373, 0, 0.232], ["Cl", "2n", 0.1702, 0.5, 0.764]], "relaxed_in": "r²SCAN+U+rVV10 (U = 2.3 eV on Co)", "starting_structure": "a calculated one from the Alexandria database"}, "values": {"magnetic_order": "antiferromagnetic", "kind_of_order_is_decided_in_this_method": true, "net_moment_μB_per_formula_unit": 0.0, "site_moments_μB": {"Co": [2.68, -2.68], "Cl1": [0.07, -0.07], "Cl2": [0.04, -0.04]}, "list_of_orders": [{"order": "the ground state's order (spins opposed in none of the Co–Co pairs at 3.59 Å, none at 5.78 Å and all at 6.21 Å)", "energy_meV_per_magnetic_atom": -1.4}, {"order": "spins opposed in none of the Co–Co pairs at 3.59 Å, all at 5.78 Å and all at 6.21 Å", "energy_meV_per_magnetic_atom": -1.1}, {"order": "spins opposed in none of the Co–Co pairs at 3.59 Å, all at 5.78 Å and none at 6.21 Å", "energy_meV_per_magnetic_atom": -0.4}, {"order": "parallel spins", "energy_meV_per_magnetic_atom": 0}, {"order": "spins opposed in all of the Co–Co pairs at 3.59 Å, all at 5.78 Å and none at 6.21 Å", "energy_meV_per_magnetic_atom": 1.7}]}, "ground_state": {"method": "r²SCAN+U+rVV10", "program": "dft", "energy_above_hull_meV_per_atom": 3}, "notes_on_the_results": {"notes": ["By their coarse meshes of k-points, the list's energies can be several meV off.", "Spins are parallel out to 5.78 Å, and opposed in all of the Co–Co pairs at 6.21 Å and in none at 6.80 Å. The spins form alternating (100) layers, 6.2 Å apart.", "This is the lowest state found from 14 collinear starts. The list's distances and energies, per Co, are from rougher runs with fewer k-points, on the structure relaxed from parallel spins. With the full k-points, and relaxed only where that promised a gain, this state lies 1.4 meV per Co below parallel spins. Relaxing this order promised next to no gain, so its structure is the one to which the parallel start relaxed. The list leaves out further states, from +0.1 up.", "The electrons with a U may settle in several states, and this is the lowest that a search found in this cell."]}}